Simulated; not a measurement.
{"formula": "NaCaUBr6", "space_group": "P-31c", "property": "band gap", "method": {"name": "HSE06, without phonons or spin–orbit coupling", "program": "dft", "known_error": "We have no test on such magnets, and in our tests on four magnetic dioxides of actinides HSE06 missed the measured gap by 0.3 eV on average."}, "notes": ["Spin–orbit coupling, which is left out, splits a partly filled f shell, and may change this gap markedly.", "Coordinates of k are in the reciprocal axes of the conventional cell.", "The remaining notes are on the crystal's structure and ground state.", "The ground state's moments on uranium are the spins alone, without the orbital moments that spin–orbit coupling brings. The real moments on uranium, and their order, may be quite different, or they may vanish.", "r²SCAN+U can choose the wrong magnetic order, or give one to a crystal that really has none."], "caution": "The crystal's structure or ground state is in some doubt; see the notes after the results.", "structure": {"cell": {"a": 7.392, "c": 13.092}, "sites": [["Na", "2b", 0, 0, 0], ["Ca", "2c", "1/3", "2/3", 0.25], ["U", "2d", "2/3", "1/3", 0.25], ["Br", "12i", 0.0032, 0.3473, 0.1261]], "relaxed_in": "r²SCAN+U (U = 1 eV on uranium)", "starting_structure": "a calculated one from the Alexandria database"}, "values": {"band_gap_eV": 3.09, "gap_type": "direct", "valence_top_at": "M", "conduction_bottom_at": "M", "least_direct_gap_eV": 3.09, "band_gap_with_spin_orbit_eV": null, "sizes_of_the_largest_moments_within_atomic_spheres_μB": {"U": 2.79}}, "ground_state": {"method": "r²SCAN+U", "program": "dft", "energy_above_hull_meV_per_atom": 22, "band_gap_eV": 2.44, "band_gap_with_spin_orbit_eV": 2.19, "magnetic_order": "ferromagnetic", "kind_of_order_is_decided_in_this_method": false}, "notes_on_the_results": {"notes": ["Both edges belong to the majority spin.", "The valence bands are as high at a point near k = (0.67, −0.33, 0.17), to within 0.01 eV.", "HSE06 with spin–orbit coupling isn't set up here for magnets. The change that the coupling makes in r²SCAN+U would leave a gap of 2.83 eV, but what it does to this partly filled shell there needn't hold in HSE06.", "The remaining notes are on the crystal's structure and ground state.", "The magnetic order is undecided, since the lowest states are too close to rank with confidence. The spins lie 7.4 Å or more apart and hardly couple, so they would be paramagnetic at all but the lowest temperatures."]}, "run_times": {"this_property": ["HSE06 single point with band energies (18 atoms, 18 k-points, bands at 5 k-points, spin-polarised): 7.7 min on 16 vCPUs (Intel Xeon).", "HSE06 single point with band energies (18 atoms, 18 k-points, bands at 5 k-points, spin-polarised): 4.4 min on 32 vCPUs (Intel Xeon).", "PBEsol+U single point, 4 runs (18 atoms, 2×2×2 k-mesh, spin-polarised): 18 s to 5.3 min each on 4 vCPUs (Intel Xeon), summing to 11 min.", "PBEsol+U search for the lowest filling of the orbitals (18 atoms, 2×2×2 k-mesh, spin-polarised, light settings): 8.1 min on 4 vCPUs (Intel Xeon).", "Together these used 5.7 vCPU-hours."]}}